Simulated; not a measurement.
{"formula": "Rh2GeAs", "space_group": "Pmc2_1", "property": "phonon-limited electrical resistivity", "method": {"name": "Harmonic phonons and their coupling to the electrons by linear response in r²SCAN, without spin–orbit coupling, and then the Boltzmann equation, whose result our own script scales to the converged plasma energy", "program": "dft", "known_error": "In our tests it gave 0.35 to 1.6 times the measured resistivities of 37 compounds, and typically 0.85 times."}, "notes": ["The mesh of phonons stands for a supercell 11 Å wide. The electrons' smearing of 0.4 eV, with which the phonons were calculated, can hide a weak charge-density wave. For the sums over the Fermi surface, the phonons and their coupling were interpolated onto a much denser mesh.", "The resistivity that is given without an axis is the inverse of the conductivity's mean over directions, the mean free path is a mean too, and the plasma energy a root mean square.", "In our tests on 20 superconductors, λ in r²SCAN was typically 1.5 times the value inferred from experiment."], "caution": "Some of these results are doubtful; see the notes after them.", "values": {"resistivity_300K_microohm_cm": 23, "resistivity_by_axis_300K_microohm_cm": {"a": 13, "b": 32, "c": 46}, "resistivity_rise_300K_percent_per_K": 0.36, "resistivity_77K_microohm_cm": 3.9, "resistivity_of_8nm_wire_along_best_of_three_axes_300K_microohm_cm": 23, "current_weighted_mean_free_path_300K_nm": 11, "drude_lifetime_300K_fs": 16, "electronic_thermal_conductivity_by_wiedemann_franz_300K_W_per_m_K": 32, "plasma_energy_eV": 3.6, "plasma_energy_by_axis_eV": {"a": 4.7, "b": 3.1, "c": 2.7}, "root_mean_square_fermi_speed_1e6_m_per_s": 0.69, "states_of_both_spins_at_fermi_level_per_eV_per_atom": 0.16, "electron_phonon_coupling_lambda": 0.24, "transport_electron_phonon_coupling": 0.27, "phonon_energy_below_which_half_of_the_transport_coupling_lies_meV": 13, "phonon_energy_below_which_half_of_the_resistivity_at_77K_lies_meV": 13}, "structure": {"cell": {"a": 3.578, "b": 6.174, "c": 5.553}, "sites": [["Rh", "2a", 0, 0.0481, 0.0008], ["Rh", "2b", 0.5, 0.4507, 0], ["Ge", "2a", 0, 0.3349, 0.3045], ["As", "2b", 0.5, 0.1715, 0.6893]], "relaxed_in": "r²SCAN", "starting_structure": "a calculated one from the Open Quantum Materials Database"}, "ground_state": {"method": "r²SCAN", "program": "dft", "energy_above_hull_meV_per_atom": 0, "magnetic_order": "none"}, "notes_on_the_results": {"notes": ["In μΩ cm, the resistivity is 1207 times the transport coupling, λ_tr, over the square of the plasma energy in eV, times 0.96 for how fully 300 K excites the phonons, and times 0.94 for the rest: the current favours the states that scatter least, and the bands change within kT of the Fermi level. The rise with temperature and the value at 77 K are by Ziman's formula, which at 77 K lay 10 to 80% above the full Boltzmann equation in our tests.", "The wire is a square one along a, the best of three directions at right angles, whose walls scatter every electron diffusely. Wires in other directions may differ: in our two tests on cubic metals, they gave up to 7% more in NiAl, and about twice as much in ReO₃.", "The mean free path isn't scaled to the converged plasma energy, and its convergence with the mesh for the Fermi surface wasn't checked. With an eighth of the points on the mesh for the Fermi surface, the resistivity comes out 1% lower, and the wire's differs by 1%. The full mesh's density of states is within 3% of the converged one. The phonons' own mesh wasn't refined. At q = (0, 0, 0.5), q = (0, 0.5, 0.5), q = (0.5, 0, 0) and q = (0.5, 0.5, 0) in the reciprocal axes of the cell that is given, where a distortion would double the primitive cell, the phonons are merely interpolated, so an instability there could be missed."]}, "run_times": {"this_property": ["r²SCAN single point, 2 runs (8 atoms): 9 s (90 k-points) and 37 s (672 k-points) on 4 vCPUs (Intel Xeon).", "r²SCAN relaxation (8 atoms, 320 k-points, 3 steps): 14 s on 16 vCPUs (Intel Xeon).", "r²SCAN DFPT electron–phonon coupling with its ground state, Boltzmann resistivity and Eliashberg equations (8 atoms, 324 k-points, 12-point q-mesh, 6,144-point fine k- and q-mesh): 19 min on 60 vCPUs (Intel Xeon).", "Together these used 19 vCPU-hours."]}}